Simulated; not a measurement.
{"formula": "LaCo2Ga3", "space_group": "Cmcm", "property": "electric field gradients and quadrupole couplings", "method": {"name": "r²SCAN", "program": "dft", "known_error": "In our tests on 74 crystals, none a known magnet or with a U, 83 quadrupole couplings lay typically 10% from the measured ones, but small ones can be far off, and in four salts with nearly degenerate d orbitals Fe's Mössbauer splittings were mostly 1.6 to 3 times too large."}, "notes": ["The gradients are for atoms at rest. Vzz is the tensor's principal value of largest size. A coupling is the size of eQVzz/h, for the isotope's tabulated quadrupole moment Q (Stone, IAEA, INDC(NDS)-0833, 2021). A site's number counts its element's sites in the structure's order.", "The gradients are those of the magnetic state, whose order, uneven filling of the orbitals or slight distortion can give a site a gradient or an asymmetry that the structure's symmetry forbids. Where it makes a site's atoms differ, the largest is given. An NQR line leaves out the hyperfine field of that order, which would split it.", "The remaining notes are on the crystal's structure and ground state.", "r²SCAN puts the magnetic metals Cr, Fe and Co too low in energy beside many of their compounds, so one that has been made can seem unstable, most of all where that element is among its competing phases.", "r²SCAN can give a metal moments that are too large, or that the real one lacks, and can choose the wrong order."], "caution": "Some of these results are doubtful; see the notes after them.", "structure": {"cell": {"a": 10.05, "b": 8.029, "c": 5.006}, "sites": [["La", "4c", 0, 0.1608, 0.25], ["Co", "8e", 0.2906, 0, 0], ["Ga", "4c", 0, 0.5617, 0.25], ["Ga", "8g", 0.1919, 0.7753, 0.25]], "relaxed_in": "r²SCAN", "starting_structure": "a calculated one from the Alexandria database"}, "values": {"sites": {"La": {"Vzz_1e21_V_per_m2": -13.0, "asymmetry": 0.01, "isotope": "139La", "quadrupole_coupling_size_MHz": 64.6, "highest_NQR_line_MHz": 13.8}, "Co": {"Vzz_1e21_V_per_m2": 2.23, "asymmetry": 0.14, "isotope": "59Co", "quadrupole_coupling_size_MHz": 22.7, "highest_NQR_line_MHz": 4.85}, "Ga1": {"Vzz_1e21_V_per_m2": -6.48, "asymmetry": 0.22, "Vzz_axis": "along a", "isotope": "69Ga", "quadrupole_coupling_size_MHz": 26.8, "highest_NQR_line_MHz": 13.5}, "Ga2": {"Vzz_1e21_V_per_m2": -8.5, "asymmetry": 0.33, "Vzz_axis": "at 36° to its shortest bond (to Co)", "isotope": "69Ga", "quadrupole_coupling_size_MHz": 35.1, "highest_NQR_line_MHz": 17.9}}}, "ground_state": {"method": "r²SCAN", "program": "dft", "energy_above_hull_meV_per_atom": 32, "magnetic_order": "antiferromagnetic"}, "notes_on_the_results": {"notes": ["By Löwdin's projections, Ga1's p orbital along the axis of Vzz holds 0.89 electrons, and the two across it 0.76 each on average; Ga2's p orbital along the axis of Vzz holds 0.94 electrons, and the two across it 0.74 each on average. These counts move charge from anions to cations, so they compare only between sites with like neighbours, and to about 0.03 electron. In our tests an imbalance of under 0.2 electron followed the gradient poorly.", "At La and Co, a coarser mesh of k-points may change the gradient by up to a quarter, or by 0.04 × 10²¹ V/m² where it is small."]}, "run_times": {"this_property": ["r²SCAN single point with electric field gradients, 2 runs (24 atoms, spin-polarised): 2.1 min (480 k-points) and 2.9 min (240 k-points) on 16 vCPUs (AMD EPYC).", "r²SCAN single point (24 atoms, 240 k-points, spin-polarised): 2.4 min on 16 vCPUs (AMD EPYC).", "Together these used 2.0 vCPU-hours."]}}